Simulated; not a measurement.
{"formula": "LiSb3O8", "space_group": "P2_1/c", "property": "band gap under pressure", "method": {"name": "r²SCAN, from cells of slightly less and more volume with the shape and atoms relaxed, at 0 K", "program": "dft", "known_error": "In our tests of r²SCAN on nine mostly stiff crystals without moments, the gap's dE/d ln V was on average 1.0 eV from the measured one and its dE/dP 7 meV per GPa, though a soft crystal's error per GPa can be many times that."}, "notes": ["The slopes leave out spin–orbit coupling, which can change them.", "The remaining notes are on the crystal's structure and ground state.", "The gap in r²SCAN is typically 20 to 30% too narrow, by our tests."], "structure": {"cell": {"a": 5.624, "b": 4.721, "c": 10.3, "beta": 96.45}, "sites": [["Li", "2a", 0, 0, 0], ["Sb", "2d", 0.5, 0, 0.5], ["Sb", "4e", 0.2367, 0.0211, 0.7513], ["O", "4e", 0.0139, 0.1903, 0.1764], ["O", "4e", 0.2352, 0.6687, 0.0815], ["O", "4e", 0.2825, 0.2063, 0.9205], ["O", "4e", 0.4785, 0.7176, 0.8259]], "relaxed_in": "r²SCAN", "starting_structure": "a measured one from the Crystallography Open Database"}, "values": {"gap_slope_with_pressure_meV_per_GPa": 49.0, "gap_slope_with_log_volume_eV": -7.4, "least_direct_gap_slope_with_log_volume_eV": -7.4, "hydrostatic_bulk_modulus_GPa": 151}, "ground_state": {"method": "r²SCAN", "program": "dft", "energy_above_hull_meV_per_atom": 0, "band_gap_eV": 1.97, "band_gap_with_spin_orbit_eV": 1.97, "magnetic_order": "none"}, "notes_on_the_results": {"notes": ["With 2% less and more volume (steps of 0.02 in ln V), and the shape and atoms relaxed, the pressure changes by +3.16 and −2.88 GPa, which is a bulk modulus of 151 GPa. Each 1% of volume changes a by 0.30%, b by 0.42% and c by 0.27%, and the angles too.", "The r²SCAN gap changes by +150 meV when squeezed and by −146 meV when stretched, so dE/d ln V is −7.40 eV and dE/dP is 49.0 meV per GPa.", "The gap stays direct, so the least direct gap has nearly the same slope."]}, "run_times": {"this_property": ["r²SCAN relaxation in a fixed cell, 5 runs (24 atoms, 144 k-points): from 12 s (3 steps) to 18 s (5 steps) on 16 vCPUs (AMD EPYC), summing to 72 s.", "r²SCAN relaxation in a fixed cell, 2 runs (24 atoms, 144 k-points, 5 steps): 76 to 80 s each on 4 vCPUs.", "r²SCAN single point with band energies, 3 runs (24 atoms): from 15 s (36 k-points, bands at 43 k-points) to 30 s (32 k-points, bands at 59 k-points) on 4 vCPUs (Intel Xeon), summing to 65 s.", "Together these used 34 vCPU-minutes."]}}